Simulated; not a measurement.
{"formula": "Cu3I2Cl", "space_group": "Imm2", "property": "band gap", "method": {"name": "HSE06, without phonons or spin–orbit coupling, but for the values that name the coupling", "program": "dft", "known_error": "In our tests on 80 compounds of Cu or Ag, HSE06 missed the measured gap by 0.35 eV on average, and was usually too narrow."}, "notes": ["The change that spin–orbit coupling makes to the gap is from HSE06 made self-consistent with it.", "The remaining notes are on the crystal's structure and ground state.", "r²SCAN binds monovalent Cu in halides too weakly against divalent Cu and the metal, by 0.3 to 0.5 eV for each Cu atom in our tests against measurement. So it makes the real CuCl, CuBr and CuI unstable, and halides with less Cu too stable."], "values": {"band_gap_eV": 2.47, "gap_type": "direct", "valence_top_at": "Γ", "conduction_bottom_at": "Γ", "least_direct_gap_eV": 2.47, "band_gap_with_spin_orbit_eV": 2.34, "least_direct_gap_with_spin_orbit_eV": 2.34}, "structure": {"cell": {"a": 4.114, "b": 12.319, "c": 5.669}, "sites": [["Cu", "2a", 0, 0, 0], ["Cu", "4d", 0, 0.3446, 0.0612], ["I", "4d", 0, 0.1629, 0.2879], ["Cl", "2b", 0, 0.5, 0.2934]], "relaxed_in": "r²SCAN+rVV10", "starting_structure": "a calculated one from the Alexandria database"}, "ground_state": {"method": "r²SCAN+rVV10", "program": "dft", "energy_above_hull_meV_per_atom": 52, "band_gap_eV": 1.34, "band_gap_with_spin_orbit_eV": 1.26, "magnetic_order": "none"}, "run_times": {"this_property": ["HSE06 single point with band energies (6 atoms, 135 k-points, bands at 1 k-point): 14 s on 16 vCPUs (Intel Xeon).", "HSE06 single point (6 atoms, 32 k-points): 12 s on 16 vCPUs (Intel Xeon).", "HSE06+SOC single point (6 atoms, 32 k-points): 32 s on 16 vCPUs (Intel Xeon).", "Together these used 15 vCPU-minutes."]}}